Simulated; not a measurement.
{"formula": "BaPtGa4", "space_group": "Pmma", "property": "optical response and colour of a metal", "method": {"name": "r²SCAN", "program": "dft", "known_error": "In our tests on 21 metals, its reflectance near 633 nm missed the measured one by 4 percentage points in the median, but by 19 to 28 in copper, TiN and AuAl₂, and in an earlier test by 38 in VN."}, "notes": ["The spectrum is that of independent particles, without local fields or spin–orbit coupling. The free electrons' damping isn't calculated, but taken as 0.1 eV. The transitions between bands are smeared by 0.1 eV, and their lifetimes, which would smooth peaks and dips, are left out.", "A reflectance is a flat surface's at normal incidence, and the colour is that of its mirror reflection in daylight. They and ε are means over polarisations. The film is free-standing and has that mean ε, and the sunlight is AM1.5G. The sphere is far smaller than the wavelength, and a value for a range is a mean over photon energy.", "The lowest plasmon is taken as the first energy at which ε₁ rises through zero with an ε₂ under 2, or under 5 if that zero is sharp. The strongest peak of energy loss can lie far higher. Over 8 eV ε₁ often grazes zero, so the plasmon can be many eV wide, and another zero could have counted. Its energy hasn't been tested against measurement."], "values": {"unscreened_plasma_energy_of_free_electrons_eV": 4.07, "least_unscreened_plasma_energy_over_polarisations_eV": 3.91, "polarisation_of_plasmon_and_onset": "along b", "lowest_plasmon_eV": 12.51, "interband_onset_eV": null, "reflectance_percent": {"450 nm": 56, "550 nm": 54, "633 nm": 54, "650 nm": 55}, "permittivity_at_633_nm": {"ε1": -1.2, "ε2": 22}, "interband_ε2": {"0.5 eV": 36, "0.75 eV": 31, "1 eV": 30, "1.25 eV": 33, "1.5 eV": 26, "2 eV": 21, "3 eV": 16, "5 eV": 6.7}, "plasmonic_quality_−ε1/ε2_at_633_nm": 0.06, "colour_CIELAB": {"L*": 79, "a*": 0, "b*": -2, "C*": 2}, "sunlight_absorbed_by_an_opaque_piece_percent": 42, "daylight_through_a_10_nm_film_percent": 21, "width_of_hyperbolic_range_eV": 0.0, "absorption_of_a_small_sphere_in_water_um2_per_um3": {"400 to 700 nm": 13, "700 to 1350 nm": 5.0}, "mean_interband_ε2_from_800_to_2500_nm": 31}, "structure": {"cell": {"a": 7.887, "b": 4.145, "c": 7.961}, "sites": [["Ba", "2e", 0.25, 0, 0.401], ["Pt", "2e", 0.25, 0, 0.8281], ["Ga", "2a", 0, 0, 0], ["Ga", "2f", 0.25, 0.5, 0.0639], ["Ga", "4j", 0.0638, 0.5, 0.7344]], "relaxed_in": "r²SCAN", "starting_structure": "a guess, made by putting other elements into a known structure and scaling its cell"}, "ground_state": {"method": "r²SCAN", "program": "dft", "energy_above_hull_meV_per_atom": 94, "magnetic_order": "none"}, "notes_on_the_results": {"notes": ["The free electrons' plasma energy is 4.07 eV (3.9 along a, 4.4 along b and 3.9 along c). The plasmon is given for light polarised along b, where the crystal conducts best. That polarisation's ε₁ first rises through zero at 0.98 eV, but with an ε₂ of 27 that is too damped to count as a plasmon. The lowest zero that is sharp, or has little loss, is the plasmon at 12.51 eV.", "For light polarised along b, the ε₂ of the transitions between bands is already over 1 at 0.3 eV, the lowest energy that is looked at, so no onset is given. A clear window, in which it stays under 1 just above the plasmon, is looked for only where the plasmon lies under 5 eV.", "At 633 nm, by axis, ε is −8.8 + 32i along a, 5.3 + 18i along b and −0.15 + 15i along c. Depending on the polarisation, it reflects 66% along a, 48% along b and 49% along c, a contrast of 19 points by the unrounded values.", "The absorption of a small sphere of it in water has no strong, clear peak between 0.5 and 5 eV, but rises to 79 μm² per μm³ by 5 eV. The sphere's plasmon needs ε₁ near −3.5 and a small ε₂.", "From 1.11 eV to 2.76 eV, ε₁ is negative for one polarisation and positive for another, and that is the widest of several such stretches. But to count as hyperbolic it has to be larger in size than ε₂ in both, and no such range is 0.05 eV wide. Within that stretch it comes nearest at 2.30 eV, where ε is −8.2 + 25i along a, 6.2 + 20i along b and 0.40 + 17i along c."]}, "run_times": {"this_property": ["r²SCAN single point with independent-particle optics (12 atoms, 224 k-points, 112-point k-mesh for the optics, 176 bands, k·p interpolation between the k-points): 1.8 min on 4 vCPUs (AMD EPYC)."]}}